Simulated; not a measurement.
{"subject": "A step of wet etching: the Si–N bond of Si(NH₂)₂–NH in the ring Si(NH₂)₂NH(SiH₂NH), attacked in water by OH⁻, with 3 further water molecules", "context": "The cluster is a free molecule that stands for one site of silicon nitride, with no lattice to hold it. The etchant is met in TMAH, KOH and ammonia baths. Clusters and etchants are crossed systematically, so this needn't be a workable etch, and one step's rate isn't a film's etch rate.", "cluster_smiles": "N[Si:1]1(N)N[SiH2][NH:2]1", "etchant_smiles": "[OH-:3]", "numbered_atoms": "1 is the centre, 2 leaves it, and 3 or an atom like it attacks. Protons on N, O, S and halogens are free to move, so the names are of the starting forms.", "total_charge": -1, "method": {"search": "A learned potential (OrbMol-v2), with a correction for the solvent that we fitted to DFT, searched at random for the complexes, intermediates and saddles, with protons passing directly or by way of the other molecules. It kept only paths on which the named etchant breaks the named bond, though a water may bind the centre too, and which leave the cluster's other bonds whole. So an attack by another of the molecules, on another bond or on a capping group may be faster. Most of that search ran on a quicker network that we taught to copy the potential, which then refined the lowest. All structures are closed shells, so no path by way of radicals, or of the solid's own electrons and holes, was searched.", "structures_and_vibrations": "B3LYP-D4 in PySCF, in a C-PCM continuum of water with SMD's radii (but at least 2 Å for metals), then converged the lowest candidates, followed each saddle downhill to both its ends by relaxations in short steps, and gave the vibrations, by differences of its forces. Its basis is def2-SVP on H to F, and def2-TZVP on heavier atoms without the main groups' f functions, with diffuse functions on N, chalcogens and halogens. Every structure, vibration and energy here is from DFT or beyond. ", "energies": "Final energies are single points by PySCF, in the def2-TZVPD basis with density fitting, in SMD's continuum of water at 25 °C, with SMD18's radii for Br and I and at least 2 Å for each metal. Elements past Kr have def2's scalar-relativistic core potentials, and there is no other relativity, no spin–orbit coupling and no counterpoise correction. The second continuum is C-PCM, with 1.2 times the van der Waals radii (1.32 Å for H, and at least 2.4 Å for metals) and no surface tensions. The values in a vacuum are on the same structures. There most ions with two or more negative charges don't bind their last electrons, which only the basis holds in. CCSD(T) is a composite estimate of its basis limit in a vacuum, with ωB97M-V's solvation energy added: Hartree–Fock in quadruple zeta, MP2's correlation extrapolated from triple and quadruple zeta (both by PySCF), and Psi4's DLPNO-CCSD(T) less its local MP2 in triple zeta, with its normal cut-offs, but for a tight one on pairs and looser ones on triples. The bases are jun-cc-pV(n+d)Z for H, B to F and Al to Cl, cc-pwCVnZ for the d block, and aug-cc-pwCVnZ less its highest diffuse shell for the heavier p block, with core potentials from Cu on. The d block's outer cores and the heavier p block's d shells are correlated, and other cores are frozen. On 14 small reactions of ours, the local approximation was 0.014 eV (0.6% of their mean size) from canonical CCSD(T) on average, and at most 0.04 eV (3%), and bound every complex a little too weakly.", "charges_and_bond_orders": "Charges, Wiberg's bond orders (both in intrinsic atomic orbitals) and frontier levels are ωB97M-V's in SMD. Atoms are numbered by their lines in that point's own structure, and angles are in degrees.", "free_energies": "A free energy adds to each method's energy the zero-point and thermal terms of a rigid rotor and harmonic oscillator, with Grimme's free-rotor entropy for soft modes, at 1 mol/L. Each state is the lowest arrangement that was found for it, with no symmetry number or entropy of conformers, so values are for one bond. Changes of conformer and of hydrogen bonds, the moves of protons away from an intermediate's centre or within the reactants' and products' complexes, and a metal's uptake of water are all taken to be fast.", "barriers_and_rates": "The barrier is the largest rise in free energy along the path, from the separate reactants, their complex, or any intermediate that is reached before that rise's top. B3LYP-D4, with estimated thermal terms, judges which minima off the path are so reached. But where such a minimum seemed deep enough to raise the barrier, and its way in lay within about 30 kJ/mol of that top, ωB97M-V at 25 °C settles it for all methods. Every method's barrier is along the path that is lowest by ωB97M-V, which needn't be its own lowest. Rates are Eyring's, with no tunnelling or recrossing. The continuum is that of pure water at 25 °C at every temperature, which is a rough stand-in for a hot or concentrated bath, and its own entropy is counted in the energy. Bringing molecules together costs a gas's entropy here, so a barrier from the separate reactants probably grows too fast with temperature, by roughly 15 kJ/mol in 100 K, and these rates give no reliable activation energy."}, "known_errors": "These calculations missed their check against measurements, in every method. On 31 measured rates of molecules in water, ωB97M-V's barriers are 13 kJ/mol (17%) off on average, which is over a hundredfold in rate. It orders 49 of 53 clearly different pairs of molecules' rates rightly, but its differences are about as far off as the measured ones are large. Against 19 etch rates of Si, Ge and their compounds, each taken as one site's barrier, it's 27 kJ/mol (30%) off, and orders only 16 of 21 clear pairs rightly, so it doesn't predict selectivities. Its 22 activation energies are 30 kJ/mol (51%) too low on average. No molecule tested an oxidation, fluoride's attack on Si, or any bond of Si or Ge but Si–O, and nothing tested HfO₂, ZrO₂, a low-k film or any III–V compound but AlN. For Si–N bonds, ωB97M-V's barriers are 38 kJ/mol (40%) too low on average against six etch rates of silicon nitride, and they wrongly make it faster than silica in dilute HF. Water's own path also runs in such a bath, so a barrier above water's doesn't mean that this etchant slows the step. In our own tests, three new searches in place of the one, with an earlier and less thorough way of following them up, moved 102 barriers by 4 kJ/mol (6%) on average, 13 of them by over 10, and by at most 26. Converging and vibrating the structures again in a triple-zeta basis on every atom moved 21 smaller cases' barriers by 1.2 kJ/mol (1.4%) on average, and by at most 4. The forces leave out the grid's response. Adding it, on a finer grid, moved 34 structures' free energies by 0.3 kJ/mol on average (0.4% of a typical barrier), and by at most 3.", "separate_reactants": {"about": "The zero of every level is the cluster alone at 1 mol/L, and the etchant together with its waters at 1 mol/L, each in the continuum.", "cluster": {"centre": "Si2", "centre's_charge": 1.74, "centre's_neighbours": [{"atoms": "Si2–N6", "group": "NH(Si), which leaves", "length_ang": 1.746, "bond_order": 0.72, "charge": -1.22, "hydrogen_bonds_accepted": 0}, {"atoms": "Si2–N1", "group": "NH₂", "length_ang": 1.708, "bond_order": 0.83, "charge": -1.05, "hydrogen_bonds_accepted": 0, "angle_from_the_leaving_atom": 110}, {"atoms": "Si2–N3", "group": "NH₂", "length_ang": 1.708, "bond_order": 0.83, "charge": -1.05, "hydrogen_bonds_accepted": 0, "angle_from_the_leaving_atom": 123}, {"atoms": "Si2–N4", "group": "NH(Si)", "length_ang": 1.746, "bond_order": 0.72, "charge": -1.22, "hydrogen_bonds_accepted": 0, "angle_from_the_leaving_atom": 86}], "highest_filled_eV": -9.117, "lowest_empty_eV": 0.886}, "etchant_with_its_waters": {"molecules": "OH⁻ + 3 H₂O", "highest_filled_eV": -9.85}}, "mechanism": "associative: the centre takes a new group, and the bond breaks afterwards", "lowest_path_found": [{"point": "the reactants' complex", "molecules": "Si₂H₈N₄ + OH⁻ + 3 H₂O", "free_energy_at_25_C_kJ_per_mol": {"ωB97M-V": 31.6, "PBE0-D3(BJ)": 26.2, "r²SCAN-D4": 26.0, "LC-ωPBE-D3(BJ)": 33.6, "CCSD(T)": 33.3, "ωB97M-V in C-PCM": 34.8}, "energy_without_thermal_terms_by_ωB97M-V_kJ_per_mol": -34.6, "centre": "Si2", "centre's_charge": 1.74, "centre's_neighbours": [{"atoms": "Si2–N6", "group": "NH(Si), which leaves", "length_ang": 1.742, "bond_order": 0.75, "charge": -1.21, "hydrogen_bonds_accepted": 0}, {"atoms": "Si2–N1", "group": "NH₂", "length_ang": 1.72, "bond_order": 0.79, "charge": -1.02, "hydrogen_bonds_accepted": 1, "angle_from_the_leaving_atom": 114}, {"atoms": "Si2–N3", "group": "NH₂", "length_ang": 1.723, "bond_order": 0.79, "charge": -1.02, "hydrogen_bonds_accepted": 1, "angle_from_the_leaving_atom": 122}, {"atoms": "Si2–N4", "group": "NH(Si)", "length_ang": 1.733, "bond_order": 0.76, "charge": -1.22, "hydrogen_bonds_accepted": 0, "angle_from_the_leaving_atom": 86}]}, {"point": "saddle 1", "what": "Between the two ends of its descents, Si2–O7 forms and H24 moves from O7 to O10.", "unstable_mode_per_cm": "95i", "that_mode_mostly_changes": ["Si2–O7"], "free_energy_at_25_C_kJ_per_mol": {"ωB97M-V": 55.1, "PBE0-D3(BJ)": 57.2, "r²SCAN-D4": 51.4, "LC-ωPBE-D3(BJ)": 61.1, "CCSD(T)": 60.0, "ωB97M-V in C-PCM": 53.0}, "energy_without_thermal_terms_by_ωB97M-V_kJ_per_mol": -14.0, "centre": "Si2", "centre's_charge": 1.7, "centre's_neighbours": [{"atoms": "Si2–N6", "group": "NH(Si), which leaves", "length_ang": 1.755, "bond_order": 0.73, "charge": -1.2, "hydrogen_bonds_accepted": 0}, {"atoms": "Si2–N1", "group": "NH₂", "length_ang": 1.731, "bond_order": 0.8, "charge": -1.04, "hydrogen_bonds_accepted": 0, "angle_from_the_leaving_atom": 123}, {"atoms": "Si2–N3", "group": "NH₂", "length_ang": 1.75, "bond_order": 0.73, "charge": -1.01, "hydrogen_bonds_accepted": 1, "angle_from_the_leaving_atom": 118}, {"atoms": "Si2–N4", "group": "NH(Si)", "length_ang": 1.788, "bond_order": 0.67, "charge": -1.22, "hydrogen_bonds_accepted": 0, "angle_from_the_leaving_atom": 84}, {"atoms": "Si2–O7", "group": "OH₂", "length_ang": 2.297, "bond_order": 0.21, "charge": -0.78, "hydrogen_bonds_accepted": 0, "angle_from_the_leaving_atom": 85}], "other_changing_bonds": [{"atoms": "O7–H24", "length_ang": 1.045, "bond_order": 0.63}, {"atoms": "O10–H24", "length_ang": 1.496, "bond_order": 0.23}]}, {"point": "intermediate 1", "what": "an adduct", "molecules": "Si₂H₉N₄O⁻ + 3 H₂O", "free_energy_at_25_C_kJ_per_mol": {"ωB97M-V": 10.0, "PBE0-D3(BJ)": 10.0, "r²SCAN-D4": 4.9, "LC-ωPBE-D3(BJ)": 13.2, "CCSD(T)": 9.3, "ωB97M-V in C-PCM": 16.0}, "energy_without_thermal_terms_by_ωB97M-V_kJ_per_mol": -70.4, "centre": "Si2", "centre's_charge": 1.7, "centre's_neighbours": [{"atoms": "Si2–N6", "group": "NH(Si), which leaves", "length_ang": 1.782, "bond_order": 0.7, "charge": -1.19, "hydrogen_bonds_accepted": 0}, {"atoms": "Si2–N1", "group": "NH₂", "length_ang": 1.772, "bond_order": 0.7, "charge": -0.99, "hydrogen_bonds_accepted": 1, "angle_from_the_leaving_atom": 122}, {"atoms": "Si2–N3", "group": "NH₂", "length_ang": 1.778, "bond_order": 0.69, "charge": -1.0, "hydrogen_bonds_accepted": 1, "angle_from_the_leaving_atom": 118}, {"atoms": "Si2–N4", "group": "NH(Si)", "length_ang": 1.958, "bond_order": 0.49, "charge": -1.18, "hydrogen_bonds_accepted": 1, "angle_from_the_leaving_atom": 80}, {"atoms": "Si2–O9", "group": "OH", "length_ang": 1.78, "bond_order": 0.55, "charge": -0.98, "hydrogen_bonds_accepted": 0, "angle_from_the_leaving_atom": 94}]}, {"point": "saddle 2", "what": "Between the two ends of its descents, Si2–N6 breaks and H20 moves from O9 to N6.", "unstable_mode_per_cm": "1037i", "that_mode_mostly_changes": ["N6–H20", "O9–H20"], "free_energy_at_25_C_kJ_per_mol": {"ωB97M-V": 15.7, "PBE0-D3(BJ)": 12.4, "r²SCAN-D4": 3.8, "LC-ωPBE-D3(BJ)": 18.4, "CCSD(T)": 16.2, "ωB97M-V in C-PCM": 18.7}, "energy_without_thermal_terms_by_ωB97M-V_kJ_per_mol": -51.5, "centre": "Si2", "centre's_charge": 1.71, "centre's_neighbours": [{"atoms": "Si2–N6", "group": "NH(Si), which leaves", "length_ang": 2.081, "bond_order": 0.4, "charge": -1.09, "hydrogen_bonds_accepted": 1}, {"atoms": "Si2–N1", "group": "NH₂", "length_ang": 1.769, "bond_order": 0.69, "charge": -1.0, "hydrogen_bonds_accepted": 1, "angle_from_the_leaving_atom": 90}, {"atoms": "Si2–N3", "group": "NH₂", "length_ang": 1.74, "bond_order": 0.78, "charge": -1.05, "hydrogen_bonds_accepted": 0, "angle_from_the_leaving_atom": 90}, {"atoms": "Si2–N4", "group": "NH(Si)", "length_ang": 1.772, "bond_order": 0.69, "charge": -1.2, "hydrogen_bonds_accepted": 0, "angle_from_the_leaving_atom": 78}, {"atoms": "Si2–O7", "group": "OH", "length_ang": 1.756, "bond_order": 0.58, "charge": -0.97, "hydrogen_bonds_accepted": 0, "angle_from_the_leaving_atom": 174}], "other_changing_bonds": [{"atoms": "N6–H20", "length_ang": 1.313, "bond_order": 0.42}, {"atoms": "O9–H20", "length_ang": 1.205, "bond_order": 0.44}]}, {"point": "the products' complex", "molecules": "Si₂H₉N₄O⁻ + 3 H₂O", "free_energy_at_25_C_kJ_per_mol": {"ωB97M-V": -85.6, "PBE0-D3(BJ)": -83.0, "r²SCAN-D4": -92.7, "LC-ωPBE-D3(BJ)": -79.5, "CCSD(T)": -86.2, "ωB97M-V in C-PCM": -80.9}, "energy_without_thermal_terms_by_ωB97M-V_kJ_per_mol": -163.8, "centre": "Si2", "centre's_charge": 1.74, "centre's_neighbours": [{"atoms": "Si2–N6", "group": "NH₂(Si), which leaves", "length_ang": 3.88, "bond_order": 0, "charge": -1.03, "hydrogen_bonds_accepted": 1}, {"atoms": "Si2–N1", "group": "NH₂", "length_ang": 1.759, "bond_order": 0.71, "charge": -1.02, "hydrogen_bonds_accepted": 1}, {"atoms": "Si2–N3", "group": "NH₂", "length_ang": 1.733, "bond_order": 0.77, "charge": -1.06, "hydrogen_bonds_accepted": 0}, {"atoms": "Si2–N4", "group": "NH(Si)", "length_ang": 1.745, "bond_order": 0.71, "charge": -1.2, "hydrogen_bonds_accepted": 0}, {"atoms": "Si2–O7", "group": "O", "length_ang": 1.602, "bond_order": 0.94, "charge": -1.1, "hydrogen_bonds_accepted": 2}]}], "barrier": {"at_25_C_kJ_per_mol": {"ωB97M-V": 55.1, "PBE0-D3(BJ)": 57.2, "r²SCAN-D4": 51.4, "LC-ωPBE-D3(BJ)": 61.1, "CCSD(T)": 60.0, "ωB97M-V in C-PCM": 53.0}, "range_over_the_methods_kJ_per_mol": 9.7, "that_range_as_percent_of_ωB97M-V's_barrier": 18, "by_ωB97M-V_it_runs": "from the separate reactants to saddle 1", "its_parts_by_ωB97M-V_kJ_per_mol": {"energy_in_a_vacuum": -53.0, "the_continuum": 38.9, "zero_point_energy": 12.3, "thermal_enthalpy": -3.8, "minus_T_times_entropy": 60.7}, "the_same_rise_by_the_structures'_B3LYP-D4_kJ_per_mol": 61.2}, "rates": [{"celsius": 25, "barrier_by_ωB97M-V_kJ_per_mol": 55.1, "log10_of_the_rate_per_second_with_1_mol_per_L_of_etchant": {"ωB97M-V": 3.1, "PBE0-D3(BJ)": 2.8, "r²SCAN-D4": 3.8, "LC-ωPBE-D3(BJ)": 2.1, "CCSD(T)": 2.3, "ωB97M-V in C-PCM": 3.5}, "log10_of_the_dilute_rate_constant_from_the_separate_reactants_by_ωB97M-V_L_per_mol_s": 3.1}, {"celsius": 80, "barrier_by_ωB97M-V_kJ_per_mol": 66.3, "log10_of_the_rate_per_second_with_1_mol_per_L_of_etchant": {"ωB97M-V": 3.1, "PBE0-D3(BJ)": 2.8, "r²SCAN-D4": 3.6, "LC-ωPBE-D3(BJ)": 2.2, "CCSD(T)": 2.3, "ωB97M-V in C-PCM": 3.4}}], "net_reaction": {"about": "That bond's reaction with the neutral reagent, between separate molecules in the continuum with no explicit water, each at 1 mol/L but for water, which is pure. Against eight measured equilibria, ωB97M-V's net reactions are 28 kJ/mol (109%) too favourable for the four in which HF replaces a borate's OH, and 6 (47%) off on average for the rest.", "smiles": "N[Si]1(N)N[SiH2]N1 + O >> N[SiH2]N[Si](N)(N)O", "free_energy_at_25_C_kJ_per_mol": {"ωB97M-V": -87.9, "PBE0-D3(BJ)": -86.2, "r²SCAN-D4": -93.8, "LC-ωPBE-D3(BJ)": -84.6, "CCSD(T)": -86.2, "ωB97M-V in C-PCM": -89.8}, "energy_without_thermal_terms_by_ωB97M-V_kJ_per_mol": -125.0}, "starts_in_the_search": 8516, "series": ["Si(NH₂)₂ in a ring of NH and SiH₂, in which what changes is the ring's size", "Si(NH₂)₂–NH in the ring Si(NH₂)₂NH(SiH₂NH) with each etchant"], "structures_ang": {"the separate cluster": ["N -1.370 1.472 0.469", "Si -0.009 0.477 0.195", "N 1.315 1.422 0.716", "N 0.130 -1.154 0.803", "Si 0.036 -1.875 -0.768", "N -0.102 -0.263 -1.384", "H -2.292 1.193 0.141", "H -1.432 2.076 1.285", "H 1.346 2.427 0.559", "H 2.249 1.024 0.769", "H 0.429 -1.512 1.703", "H 1.241 -2.639 -1.189", "H -1.138 -2.753 -1.020", "H -0.403 0.104 -2.280"], "the reactants' complex": ["N 0.172 2.082 0.656", "Si -0.472 1.216 -0.682", "N 0.884 0.983 -1.719", "N -1.319 -0.272 -0.409", "Si -2.829 0.352 -0.979", "N -1.991 1.844 -1.257", "O 2.911 -0.595 -0.295", "O 0.496 0.120 2.838", "O 1.579 -1.930 1.567", "O -0.322 -3.097 0.281", "H 0.376 0.774 2.115", "H 1.134 2.417 0.627", "H 0.737 0.429 -2.562", "H 1.470 1.788 -1.940", "H -0.999 -1.215 -0.190", "H -3.933 0.422 0.016", "H -3.382 -0.320 -2.187", "H -2.308 2.787 -1.454", "H -0.422 2.749 1.145", "H 2.423 -1.113 0.419", "H 0.072 -3.468 -0.521", "H 0.920 -0.676 2.387", "H 2.128 -2.514 2.108", "H 2.213 -0.084 -0.762", "H 0.462 -2.679 0.796"], "saddle 1": ["N -2.542 -0.289 -1.179", "Si -1.121 0.489 -0.570", "N 0.013 0.997 -1.802", "N -1.739 2.028 0.098", "Si -1.138 1.730 1.677", "N -0.524 0.242 1.063", "O -0.136 -1.533 -1.036", "O 1.563 -1.927 2.401", "O 2.636 0.891 -0.721", "O 2.220 -1.674 -0.098", "H -3.417 -0.102 -0.695", "H -2.520 -1.243 -1.528", "H -0.189 1.925 -2.176", "H 0.160 0.356 -2.580", "H -2.405 2.696 -0.271", "H -2.159 1.622 2.762", "H -0.113 2.683 2.197", "H 2.141 -1.328 2.896", "H -0.628 -2.225 -0.571", "H 0.106 -0.456 1.444", "H 1.874 -1.854 1.435", "H 2.594 -0.079 -0.480", "H 1.729 1.041 -1.095", "H 0.841 -1.615 -0.676", "H 2.755 -2.375 -0.496"], "intermediate 1": ["N 0.852 -0.783 -1.556", "Si -0.357 -0.661 -0.267", "N -0.678 -2.057 0.787", "N 0.945 0.095 0.984", "Si -0.070 1.434 1.340", "N -1.157 0.879 0.140", "O 1.410 1.714 -2.546", "O 3.156 1.239 -0.241", "O -1.612 -1.145 -1.434", "O -2.852 -1.029 2.183", "H 2.376 0.797 0.221", "H 0.611 -1.408 -2.324", "H 0.049 -2.315 1.453", "H -1.013 -2.898 0.319", "H 1.347 -0.476 1.727", "H -0.599 1.496 2.737", "H 0.506 2.789 1.086", "H -1.943 1.305 -0.340", "H 1.799 -0.989 -1.243", "H 0.734 2.318 -2.202", "H -2.074 -1.472 1.729", "H 2.756 1.542 -1.079", "H -2.502 -1.044 -1.073", "H 1.130 0.802 -2.212", "H -2.815 -0.133 1.812"], "saddle 2": ["N 1.357 -0.753 -0.169", "Si 0.120 -0.356 -1.370", "N -0.621 -1.625 -2.302", "N -0.569 1.276 -1.299", "Si -1.836 1.068 -0.177", "N -1.349 -0.579 0.088", "O 1.361 0.007 -2.558", "O 2.176 1.593 0.985", "O -0.525 -1.200 2.384", "O 0.615 1.081 3.278", "H 3.115 1.474 1.191", "H 1.058 -1.341 0.606", "H -1.549 -1.989 -2.113", "H -0.331 -1.804 -3.259", "H 1.186 1.325 2.517", "H -3.224 1.209 -0.707", "H -1.766 1.934 1.034", "H -2.056 -1.287 -0.121", "H 2.215 -1.138 -0.563", "H -0.931 -0.890 1.293", "H 1.894 0.727 0.542", "H -0.205 2.091 -1.782", "H -1.312 -1.437 2.896", "H 1.002 0.374 -3.377", "H 0.174 0.236 2.983"], "the products' complex": ["N -0.683 1.132 -2.232", "Si -0.336 1.020 -0.511", "N 0.222 2.457 0.279", "N 1.054 -0.034 -0.490", "Si 2.273 -0.268 0.695", "N 1.652 -0.949 2.176", "O -1.659 0.507 0.232", "O -1.019 0.017 2.789", "O -2.286 -1.962 -0.272", "O -1.329 -1.550 -2.906", "H -1.533 1.647 -2.467", "H 0.071 1.491 -2.820", "H -0.473 3.124 0.608", "H 1.029 2.954 -0.095", "H 1.079 -0.715 -1.250", "H 2.919 0.998 1.118", "H 3.295 -1.144 0.057", "H 1.376 -1.932 2.143", "H -2.037 -0.997 -0.051", "H -1.314 0.226 1.855", "H -0.089 -0.282 2.656", "H -1.683 -2.503 0.258", "H 2.231 -0.806 3.007", "H -1.679 -1.831 -2.031", "H -1.080 -0.599 -2.747"]}, "run_times": ["search by a learned potential (OrbMol-v2) plus a model of solvation (25 atoms): 708 s on 32 vCPUs (AMD EPYC).", "convergence of saddles, with the descents to their ends, by B3LYP-D4 in C-PCM water, in PySCF, 2 runs (25 atoms): 603 to 698 s each on 8 vCPUs (Intel Xeon).", "relaxation of the lowest candidates by B3LYP-D4 in C-PCM water, in PySCF, 3 runs (25 atoms): 341 to 342 s each on 8 vCPUs (AMD EPYC).", "vibrations by B3LYP-D4 in C-PCM water, in PySCF, 7 runs (14 to 25 atoms): 101 to 976 s each on 16 vCPUs (AMD EPYC, Intel Xeon).", "search by a learned potential (OrbMol-v2) plus a model of solvation, 3 runs (11 to 17 atoms): 133 to 298 s each on 16 vCPUs (AMD EPYC).", "relaxation of the lowest candidates by B3LYP-D4 in C-PCM water, in PySCF, 4 runs (3 to 17 atoms): 17 to 158 s each on 4 vCPUs (AMD EPYC, Intel Xeon).", "vibrations by B3LYP-D4 in C-PCM water, in PySCF, 2 runs (3 to 11 atoms): 7 to 101 s each on 4 vCPUs (AMD EPYC).", "search by a learned potential (OrbMol-v2) plus a model of solvation (3 atoms): 10 s on 4 vCPUs (AMD EPYC).", "def2-TZVPD single points in PySCF, in four functionals in SMD water, and in ωB97M-V also in C-PCM and a vacuum, 9 runs (3 to 25 atoms): 18 to 663 s each on 4 vCPUs (AMD EPYC, Intel Xeon)."]}